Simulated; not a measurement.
{"formula": "LiAgPuF6", "space_group": "P-31c", "property": "magnetic ground state among collinear orders", "method": {"name": "r²SCAN", "program": "dft", "known_error": "On compounds of Ce, Yb and the actinides in our tests, it told rightly whether a magnet has a net moment or is an antiferromagnet in 29 of 41, and gave moments to 30 of 43 that have no magnetic order."}, "notes": ["The moments are spins alone, and a site's is that within a sphere whose radius is about 0.4 of its atom's shortest bond.", "The values with spin–orbit coupling rest on a further run, with no atom moved and the spins started along c. All the others leave it out. A small change in an actinide's spin doesn't show that the coupling matters little.", "A partly filled 5f shell has several states in r²SCAN, and a calculation can end in one that is up to 0.1 eV per atom above the lowest, with another gap and another ranking of the magnetic orders.", "The moments on plutonium are the spins alone, without the orbital moment, which opposes the spin and is usually as large or larger. The real moments on plutonium, and their order, may be quite different, or they may vanish.", "r²SCAN puts the filled 5f levels of plutonium too high and the empty ones too low, so the real gap may be much wider than r²SCAN's, as it was by 1.5 to 2 eV in our tests of three dioxides."], "caution": "Some of these results are doubtful; see the notes after them.", "structure": {"cell": {"a": 5.602, "c": 9.837}, "sites": [["Li", "2c", "1/3", "2/3", 0.25], ["Ag", "2b", 0, 0, 0], ["Pu", "2d", "2/3", "1/3", 0.25], ["F", "12i", 0.0174, 0.3706, 0.1385]], "relaxed_in": "r²SCAN", "starting_structure": "a calculated one from the Alexandria database"}, "values": {"magnetic_order": "ferromagnetic", "kind_of_order_is_decided_in_this_method": false, "net_moment_μB_per_formula_unit": 4.0, "magnetisation_T": 0.35, "site_moments_μB": {"Pu": 3.52}, "with_spin_orbit": {"sizes_of_spin_moments_μB": {"Pu": 3.37}, "net_spin_moment_μB_per_formula_unit": 3.86}, "without_it_on_the_same_k_points": {"sizes_of_spin_moments_μB": {"Pu": 3.52}, "net_spin_moment_μB_per_formula_unit": 4.0}}, "ground_state": {"method": "r²SCAN", "program": "dft", "energy_above_hull_meV_per_atom": 85}, "notes_on_the_results": {"notes": ["The lowest orders that were compared lie within 1 meV per magnetic atom of each other, so in this method the crystal would order only below about 10 K, if at all, unless other pairs of spins couple more strongly.", "The magnetic order is undecided, since the lowest states are too close to rank with confidence. One of them has opposed spins and no net moment, and the values are for another.", "This is the lowest state found from 11 collinear starts. With the two compared states relaxed and with the full k-points, the best other state, in which the share of Pu–Pu pairs that are opposed is 2/3 at 5.68 Å and 1/3 at 5.77 Å, lies within 0.1 meV per Pu of it. The gap depends on the order: in r²SCAN and on the same k-points, another state, with opposed spins and no net moment, has a gap that is 0.09 eV wider.", "Parallel spins gain 85 meV per Pu by a distortion that changes the crystal's symmetry, to which an opposed order led, and the comparison allows for that. Much of that gain may come from another filling of the f orbitals, and not from the atoms' moves.", "A distortion to a lower symmetry strains the crystal by up to 1.6% and shifts atoms by up to 0.05 Å, which is averaged out in the structure that is given."]}}